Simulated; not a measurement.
{"formula": "La3Ni4Sn2", "space_group": "C2/m", "property": "Mössbauer parameters", "of": {"nucleus": "119Sn"}, "method": {"name": "r²SCAN", "program": "dft", "known_error": "In our tests its isomer shifts missed 27 measured ones by 0.12 mm/s on average, and its splittings were typically a quarter off, and too large for tin(II)."}, "notes": ["The parameters are for atoms at rest. Velocities are for the γ ray of 23.87 keV. The splitting has the sign of eQVzz, for the excited level's tabulated quadrupole moment Q of −132 mb (Stone, IAEA, INDC(NDS)-0833, 2021).", "The isomer shift is against CaSnO₃ or SnO₂, from the density at the nucleus by a straight line that is fitted to the measured shifts of 27 sites. How well it ranks similar crystals hasn't been tested.", "Spin–orbit coupling is left out, which can move the gradients at and beside Sn. In our tests it moved some heavy elements' by next to nothing, and Bi's in Bi₂Se₃ by over half."], "values": {"sites": {"Sn": {"isomer_shift_mm_per_s": 1.57, "quadrupole_splitting_mm_per_s": 0.07, "Vzz_1e21_V_per_m2": -0.82, "asymmetry": 0.61, "Vzz_axis": "along b"}}}, "structure": {"cell": {"a": 10.378, "b": 4.415, "c": 8.496, "beta": 96.4}, "sites": [["La", "2a", 0, 0, 0], ["La", "4i", 0.3696, 0, 0.6202], ["Ni", "4i", 0.0753, 0, 0.6242], ["Ni", "4i", 0.2486, 0, 0.9185], ["Sn", "4i", 0.3307, 0, 0.2158]], "relaxed_in": "r²SCAN", "starting_structure": "a calculated one from the Alexandria database"}, "ground_state": {"method": "r²SCAN", "program": "dft", "energy_above_hull_meV_per_atom": 60, "magnetic_order": "none"}, "notes_on_the_results": {"notes": ["By Löwdin's projections, Sn's valence shell holds 1.36 s and 3.22 p electrons, of which the p orbital along the axis of Vzz holds 1.08 electrons, and the two across it 1.07 each on average. These counts move charge from anions to cations, so they compare only between sites with like neighbours, and to about 0.03 electron. In our tests an imbalance of under 0.2 electron followed the gradient poorly. In a few test crystals an s electron was worth about +3.6 mm/s of shift, and a p electron −0.4."]}, "run_times": {"this_property": ["r²SCAN single point with electric field gradients, 2 runs (9 atoms): 29 s (1,080 k-points) and 66 s (2,240 k-points) on 16 vCPUs (AMD EPYC).", "r²SCAN single point (9 atoms, 480 k-points): 21 s on 16 vCPUs (AMD EPYC).", "Together these used 31 vCPU-minutes."]}}